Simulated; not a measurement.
{"formula": "Tm2O2S", "space_group": "P-3m1", "property": "band gap", "method": {"name": "HSE06, without phonons or spin–orbit coupling", "program": "our DFT code"}, "notes": ["Real 4f levels can lie within the gap, and absorb light below it.", "The remaining notes are on the crystal's structure and ground state.", "Tm is calculated as trivalent, with its 4f electrons held in the core, so their moment and levels are left out. Its PAW file is pslibrary's, regenerated with an added f projector that was set by agreement with VASP."], "caution": "The crystal's structure or ground state is in some doubt; see the notes after the results.", "structure": {"cell": {"a": 3.714, "c": 6.49}, "sites": [["Tm", "2d", "1/3", "2/3", 0.284], ["O", "2d", "1/3", "2/3", 0.6289], ["S", "1a", 0, 0, 0]], "relaxed_in": "r²SCAN", "starting_structure": "a measured one from the Crystallography Open Database"}, "values": {"band_gap_eV": 4.18, "gap_type": "indirect", "valence_top_at": "A", "conduction_bottom_at": "K", "least_direct_gap_eV": 4.27, "least_direct_gap_at": "Γ"}, "ground_state": {"method": "r²SCAN", "program": "our DFT code", "energy_above_hull_meV_per_atom": 0, "band_gap_eV": 3.48, "magnetic_order_without_4f_moments": "none"}, "notes_on_the_results": {"notes": ["The remaining notes are on the crystal's structure and ground state.", "Learned potentials relaxed some other structures of this formula and put them higher, and DFT didn't calculate them, so one may still be lower."], "on_the_method": {"known_error": "In our tests on crystals other than halides to which it gave 4 to 6 eV, HSE06 missed 14 measured band gaps by 0.4 eV on average, nearly always too narrow, and 28 edges of absorption by as much, either way."}}, "run_times": {"this_property": ["Our DFT code, HSE06 single point with band energies (5 atoms, 75 k-points, bands at 3 k-points): 16 s on 16 vCPUs (AMD EPYC)."]}}